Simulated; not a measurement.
{"formula": "Na3Tm2InSe6", "space_group": "C2/m", "property": "point defect", "of": {"defect": "F on Se's site", "site": ["Se", "8j", 0.2409, 0.3353, 0.7289]}, "method": {"name": "HSE06 supercell at one k-point, with the atoms held where r²SCAN+rVV10 left them after a search in PBEsol, and corrected for its size", "program": "VASP 6.6.1, with our DFT code for the band gap and the permittivities, and pydefect 0.10.1 for the correction"}, "notes": ["Charges from +1 to −1 were calculated, in a supercell of 48 atoms whose images lie 10.8 Å apart. There, at one mean-value k-point, away from Γ, VASP relaxed twelve defect structures with PBEsol, and then, with r²SCAN+rVV10, the best at each charge that the defect held. A relaxation stops, often at its first step in the second functional, once it is predicted to gain under 4 meV more in the first or 8 meV in the second, and that gain is counted. One that runs out of steps may have up to 50 meV left. The size correction (after Kumagai and Oba) uses a static permittivity of 9.2 to 16.6 by axis. Of two sites it is on the one that is lowest at a charge of +1, by 0.05 eV in PBEsol. Its other charges were started only there, and on another site its levels may differ.", "Only the nearest neighbours are listed, so longer bonds may be left out.", "The remaining notes are on the crystal's structure and ground state.", "Tm is calculated as trivalent, with its 4f electrons held in the core, so their moment and levels are left out. Its PAW file is pslibrary's, regenerated with an added f projector that was set by agreement with VASP.", "Tm's empty 4f level may really lie below the conduction band, and narrow the gap.", "The gap in r²SCAN+rVV10 is typically 20 to 30% too narrow, by our tests."], "caution": "Some of these results are doubtful; see the notes after them.", "structure": {"cell": {"a": 6.973, "b": 12.076, "c": 7.272, "beta": 108.61}, "sites": [["Na", "2a", 0, 0, 0], ["Na", "4g", 0, 0.3342, 0], ["Tm", "4h", 0, 0.1667, 0.5], ["In", "2d", 0, 0.5, 0.5], ["Se", "4i", 0.247, 0, 0.7281], ["Se", "8j", 0.2409, 0.3353, 0.7289]], "relaxed_in": "r²SCAN+rVV10", "starting_structure": "a calculated one from the Alexandria database"}, "values": {"host_band_gap_eV": 2.21, "stable_charges": null, "transition_levels": [{"charges": "+1/-1", "above_valence_band_eV": null, "below_conduction_band_eV": null}]}, "ground_state": {"method": "r²SCAN+rVV10", "program": "our DFT code", "energy_above_hull_meV_per_atom": 19, "magnetic_order_without_4f_moments": "none"}, "notes_on_the_results": {"notes": ["VASP then ran HSE06 on four of the defect's structures and on the perfect cell, with the atoms held. Those are the states that were stable in r²SCAN or might become so, and the hybrid hasn't tested any other charge. The valence-band top is the perfect cell's highest level, moved by r²SCAN's step from its k-point to the true top, and the gap of 2.2 eV is HSE06's by our DFT code. The 4f electrons of Tm are held in the core, so any band edge, level or trapping that they would bring is left out.", "As the Fermi level rises through the gap, the defect's charge seems to go from +1 to −1. (+1/−1) isn't settled: at a charge of 0, the study in r²SCAN, with self-interaction taken out, traps its electron, and the hybrid binds it less than that study does, and by under 0.6 eV if at all, on a structure from that study. Whatever that state's energy, the charges +1 and −1 cross 1.99 eV above the valence-band top and 0.21 eV below the conduction-band bottom, so the donor level is at least that deep. The charge of −1 may not be stable at all, since the state at a charge of 0 may lie lower.", "Counting from the valence-band top, the study from r²SCAN+rVV10's energies, in the same gap, has (+1/0) at 1.69 eV; (0/−1) unsettled at 2.07 eV. That study's energy at a charge of 0 isn't plain r²SCAN's, whose self-interaction tends to spread a carrier. The trapped electron's energy is taken from its orbital, as calculated in the same structure without that carrier. Not all of that study's levels are settled.", "At a charge of +1, it has 2 Tm at 2.20 Å and 1 Na at 3.15 Å, where Se had 1 In at 2.79 Å, 2 Tm at 2.82 Å and 3 Na at 2.97 to 3.01 Å (of which 2 Na are now 3.79 Å away and 1 In is now 3.40 Å away), and lies 0.9 Å off the site. At a charge of −1, it has 2 Tm at 2.22 Å and 1 Na at 2.86 Å, where Se had 1 In at 2.79 Å, 2 Tm at 2.82 Å and 3 Na at 2.97 to 3.01 Å (of which 2 Na are now 3.83 to 3.90 Å away and 1 In is now 3.08 Å away), and lies 1.0 Å off the site.", "With self-interaction taken out, the study in r²SCAN traps an electron 0.52 eV from the conduction-band bottom, at a charge of 0. Methods can differ by half an eV or more on such a carrier, even on one structure.", "These further numbers aren't settled. A state at a charge of 0 isn't counted, since a carrier is bound less than in r²SCAN with its self-interaction taken out. If it is counted, then by HSE06's own states, at +1, 0 and −1, the metastable (+1/0) lies 0.17 eV below the conduction-band bottom."], "on_the_method": {"known_error": "Twenty donors' levels were 0.13 eV from measured ones on average, but the eight deeper than 0.1 eV were 0.3 off and the worst 1.2."}}, "run_times": {"this_property": ["Our DFT code, r²SCAN single point, 2 runs (12 atoms): 21 s (32 k-points) and 47 s (135 k-points) on 4 vCPUs (Intel Xeon).", "Our DFT code, r²SCAN single point with band energies (12 atoms, 32 k-points, bands at 84 k-points): 12 s on 16 vCPUs (AMD EPYC).", "Our DFT code, r²SCAN single point with band energies, 3 runs (12 atoms): from 13 s (32 k-points, bands at 11 k-points) to 25 s (84 k-points, bands at 4 k-points) on 4 vCPUs (Intel Xeon), summing to 57 s.", "Our DFT code, HSE06 single point with band energies (12 atoms, 36 k-points, bands at 2 k-points): 97 s on 16 vCPUs (AMD EPYC).", "Our DFT code, r²SCAN DFPT Γ-point phonons, permittivity and Born charges with their ground state (12 atoms, 60 k-points, 320-point k-mesh for the field's response in a reduced basis): 15 min on 16 vCPUs (Intel Xeon).", "pydefect, finite-size charge corrections, 16 runs: 1 to 3 s each on 4 vCPUs (AMD EPYC), summing to 30 s.", "Its runs, timed or not, include those on the perfect crystal, and the semilocal search for the defect's structures."]}}